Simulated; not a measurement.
{"formula": "Y2Co2Sn", "space_group": "Cmmm", "property": "relaxed structure and formation energy", "method": {"name": "r²SCAN", "program": "dft", "known_error": "On magnetic metals in our tests, it missed measured formation enthalpies by 0.08 eV per atom and volumes by 2% on average. Its competing phases and elements may have used any of our builds. Put on one zero, their energies agreed within 0.13 meV per atom in nine of ten, but about one magnetic run in fifty ended in another state."}, "notes": ["A learned potential took the relaxation's first steps, and DFT finished it. No distortion of lower symmetry was looked for, except any that an order of spins or orbitals brings, so the crystal may be unstable against one.", "The values with spin–orbit coupling rest on a further run, with no atom moved and the spins started along c. All the others leave it out.", "The hull is built from a list of measured and predicted phases of these elements, in the same method. Most of those were relaxed by a learned potential and then loosely by DFT, which in a few left the potential's cell as it was.", "In our tests the cohesive energies of 22 transition metals missed by 0.4 eV per atom on average, and a compound carries its elements' errors in proportion.", "The states at the Fermi level are averaged over about 0.1 eV.", "The formation energy is relative to hcp Y (ferromagnetic in r²SCAN, unlike the real metal; the moments lower that metal by about 40 meV per Y atom), ferromagnetic fcc Co (lower in r²SCAN than its usual form) and grey Sn.", "r²SCAN puts the magnetic metals Cr, Fe and Co too low in energy beside many of their compounds, so one that has been made can seem unstable, most of all where that element is among its competing phases. In our tests, the formation energies of CoSb, Co₂P, Zr₂Co, HfCo₂, FeGe, FeSi and Cr₃Si lay about 0.1 to 0.2 eV per atom above measured ones, but those of Pt's alloys with Cr or Fe (CrPt₃, FePt, FePt₃ and Fe₃Pt) lay about as far below. r²SCAN puts grey tin, the reference for Sn, about 0.1 eV per atom too far below white tin, the metal (against the real difference in Mehl et al., arXiv:2010.07168). So a metal's formation energy can be about 0.1 eV too high for each Sn atom, as our fit to measured intermetallics also finds, with a wide scatter. That changes its energy above the hull only where elemental Sn is a competing phase.", "r²SCAN can give a metal moments that are too large, or that the real one lacks, and can choose the wrong order."], "structure": {"cell": {"a": 3.807, "b": 13.777, "c": 3.987}, "sites": [["Y", "4i", 0, 0.135, 0], ["Co", "4j", 0, 0.2928, 0.5], ["Sn", "2c", 0.5, 0, 0.5]], "relaxed_in": "r²SCAN", "before_relaxation": {"source": "a calculated one from the Alexandria database", "space_group": "Cmmm", "cell": {"a": 3.805, "b": 13.737, "c": 3.945}, "sites": [["Y", "4i", 0, 0.1362, 0], ["Co", "4j", 0, 0.2955, 0.5], ["Sn", "2c", 0.5, 0, 0.5]]}}, "values": {"formation_energy_eV_per_atom": -0.415, "energy_above_hull_meV_per_atom": 87, "cohesive_energy_eV_per_atom": 4.61, "band_gap_eV": 0.0, "states_at_fermi_level_per_eV_per_atom": 0.33, "unenhanced_sommerfeld_coefficient_mJ_per_K2_per_mol_of_atoms": 0.78, "density_g_per_cm3": 6.58, "volume_Å3_per_atom": 20.91, "magnetic_order": "antiferromagnetic", "kind_of_order_is_decided_in_this_method": true, "net_moment_μB_per_formula_unit": 0.0, "formation_energy_with_spin_orbit_eV_per_atom": -0.416, "band_gap_with_spin_orbit_eV": 0.0, "states_at_fermi_level_with_spin_orbit_per_eV_per_atom": 0.33, "dimensions_of_bonding": 3, "is_polar": false, "nearest_neighbours_Å": {"Co–Co": 2.24, "Co–Sn": 2.85, "Y–Co": 2.93}, "neighbours": {"Y": "6 Co (4 at 2.93 and 2 at 2.95 Å), 4 Sn at 3.32 Å and 5 Y (2 at 3.70, 1 at 3.72 and 2 at 3.81 Å)", "Co": "2 Co at 2.24 Å (116° apart), 1 Sn at 2.85 Å and 6 Y (4 at 2.93 and 2 at 2.95 Å)", "Sn": "2 Co at 2.85 Å (180° apart) and 8 Y at 3.32 Å"}, "shortest_distances_of_other_pairs_Å": {"Sn–Sn": 3.81}, "lowest_mixture_of_other_formulas": [{"formula": "Y5Sn3", "space_group": "P6_3/mcm", "share_of_atoms": 0.533, "formation_energy_eV_per_atom": -0.866, "structure_is_from": "the Materials Project"}, {"formula": "YCo11", "space_group": "I4_1/amd", "share_of_atoms": 0.32, "formation_energy_eV_per_atom": -0.06, "structure_is_from": "our own calculations"}, {"formula": "Y3Co8", "space_group": "Im-3m", "share_of_atoms": 0.147, "formation_energy_eV_per_atom": -0.14, "structure_is_by_analogy": true}], "energy_above_that_mixture_meV_per_atom": 87}, "notes_on_the_results": {"notes": ["Another structure of this formula, one built by analogy with a form of Y₂Ni₂Sn, in space group Immm, lies 54 meV per atom above the crystal."]}, "run_times": {"relaxation_and_ground_state": ["The learned potential PET-OMat, first guess at the structure, which DFT may not use (5 atoms): 9 s on 4 vCPUs (AMD EPYC).", "r²SCAN single point, 12 runs: from 5 s (5 atoms, 120 k-points, spin-polarised) to 29 s (5 atoms, 900 k-points, spin-polarised) on 4 vCPUs (AMD EPYC), summing to 3.6 min.", "r²SCAN single point, 7 runs (10 atoms, spin-polarised): from 11 s (270 k-points, light settings) to 23 s (540 k-points) on 16 vCPUs (AMD EPYC), summing to 1.8 min.", "r²SCAN relaxation, 6 runs (spin-polarised): from 15 s (5 atoms, 400 k-points, 6 steps) to 36 s (10 atoms, 540 k-points, 4 steps) on 16 vCPUs (AMD EPYC), summing to 2.4 min.", "r²SCAN single point with band energies (10 atoms, 540 k-points, bands at 208 k-points, spin-polarised): 33 s on 16 vCPUs (AMD EPYC).", "r²SCAN single point with density of states (10 atoms, 108 k-points, 864-point k-mesh for the density of states, spin-polarised): 13 s on 16 vCPUs (Intel Xeon).", "r²SCAN+SOC single point with density of states (10 atoms, 108 k-points, 864-point k-mesh for the density of states): 51 s on 16 vCPUs (AMD EPYC).", "Together these used 1.8 vCPU-hours."]}}